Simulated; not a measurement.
{"material": "amorphous SiO₂/largely crystalline HfO₂ with an oxide layer of 75% Sr and 25% Ga", "family": "dipole layers between amorphous silica and largely crystalline hafnia", "design": {"dopant": "Sr", "codopant": "Ga", "share": 25}, "added_cations_1e14_per_cm2": {"Ga": 1.81, "Sr": 5.44}, "method": "Learned potentials made this structure. NEP89 quenched the two films, and PET-MAD relaxed them, and then, with every mass set to 25 u, melted the middle of the stack at 5000 K, held it at 3200 K for 4.5 ps, cooled it to 1400 K in 9 ps and then to 100 K, and relaxed it. r²SCAN at 500 eV (PAW, Γ point, dipole correction) then relaxed it for up to 12 steps, towards 0.12 eV/Å. Atoms tagged 0 stayed where the potentials put them, and those tagged 2 moved as one body. The undoped stacks' and crystalline oxides' values were calculated beforehand in the DFT code, with the same PAW files. A threshold shift is the vacuum step of a blank, which is the same stack with a layer of HfO₂, less this stack's.", "check_against_measurements": "This method missed its check: for six elements, differences between mean shifts were 0.32 V off, where 0.25 was allowed and predicting no change gives 0.44. That supports a large change's direction, and not its size. The other quantities are unchecked. No measured shift was compared for Ga. Measured with Sr alone, in other stacks: the most negative of five caps of unknown dose (Kirsch et al., Applied Physics Letters, 2008), whose shifts were 0.25 to 0.6 V in size (Sivasubramani et al., VLSI Symposium 2007).", "limits": "There is no silicon channel, gate metal or fixed charge, and the layer was put at the interface by hand. The potentials have no explicit long-range electrostatics. PET-MAD's energies favour large dipoles more than r²SCAN's do, so it probably exaggerates differences between layers. The slab's free faces can set its gap. The melt's height is fixed by an assumed volume for each oxide, which the added thickness mostly repeats.", "note": "This is one small glass. Its step scatters from glass to glass by 0.6 to 1.2 V, depending on the layer, so only the mean of many is a prediction. A state's shares are as the DFT code divides it among the atoms, and another division would give other shares.", "zero_of_the_shifts": "The blank only adds HfO₂ to HfO₂, which should shift nothing, yet its vacuum step lies 0.26 ± 0.05 V from that of the stack with no layer, for an unknown cause. So the zero of these shifts is unsure by about that much, and those from the blank were mostly more negative than the measured ones.", "threshold_shift_of_all_cells_V": {"mean": -0.777, "standard_error": 0.074, "cells": 128, "mean_from_the_stack_with_no_layer": -0.512}, "r2SCAN": {"vacuum_step_hafnia_less_silica_eV": -1.192, "slab_gap_eV": 4.105, "highest_filled_state_shares": {"O": 0.95, "Si": 0.0, "Hf": 0.05, "Ga": 0.0, "Sr": 0.0}, "lowest_empty_state_shares": {"O": 0.51, "Si": 0.01, "Hf": 0.41, "Ga": 0.04, "Sr": 0.03}, "threshold_shift_V": -0.482, "largest_force_left_eV_per_angstrom": 0.097, "dopants": {"Ga": {"effective_coordination_number": 3.93, "oxygen_bond_angstrom": 1.83, "share_of_its_oxygens_on_Si": 0.62, "share_of_its_oxygens_on_Hf": 0.38}, "Sr": {"effective_coordination_number": 6.06, "oxygen_bond_angstrom": 2.581, "share_of_its_oxygens_on_Si": 0.39, "share_of_its_oxygens_on_Hf": 0.68}}, "Si_O_Si_bridges": 43, "oxygens_on_one_Si": 10, "O_O_bonds": 0}, "structure_from_the_learned_potentials": {"cell_angstrom": [10.5, 10.5, 29.0], "elements": "O O O Si O O O Si Si Si O O O O Si O O O O O O O O O O Si Si O O O Si Si O Si O O Si O O O Si Si Si O Si O O Si O O O O O O O O Si O Si O O Si Si O Si O Si Si O Si O O O Hf O O Hf O O Hf O O O Hf O O Hf Hf Hf O O Hf Hf O O O Hf Hf O O O O O O O Hf O Hf Hf Hf O O O O O O O Hf O O Hf O O Hf O Hf O O O Hf Hf O Hf O O O O O O O O Hf Hf O Ga O Sr Sr O Ga Sr O O Sr O Sr O O Sr O O", "tags": "10011101101011011000001010011010111000100000101001110010001011000011011122122111111212222111221121222212211112121222111122112111111121211222212111111111111111111", "positions_angstrom": [[7.47, 7.253, 11.295], [8.244, 7.063, 5.131], [1.873, 1.411, 6.95], [1.558, 4.302, 14.112], [0.604, 5.623, 13.793], [2.477, 6.3, 10.11], [1.326, 9.439, 7.219], [6.748, 5.946, 10.675], [9.749, 2.768, 9.554], [7.905, 9.722, 8.426], [7.476, 1.465, 14.906], [9.821, 8.393, 6.409], [7.259, 5.833, 9.159], [2.84, 4.633, 15.036], [4.308, 3.884, 6.339], [1.761, 3.236, 12.89], [5.278, 0.442, 13.838], [9.495, 9.501, 8.756], [7.973, 9.884, 5.215], [5.726, 4.216, 5.616], [7.394, 2.097, 5.483], [3.8, 10.243, 7.444], [8.768, 2.472, 17.464], [7.485, 3.846, 7.532], [5.892, 2.958, 9.865], [7.238, 3.66, 5.92], [0.405, 1.994, 6.699], [0.437, 2.635, 10.622], [7.19, 4.551, 11.46], [1.698, 5.361, 7.686], [4.849, 9.475, 13.154], [2.68, 9.256, 8.067], [3.619, 4.023, 10.5], [2.344, 9.983, 11.208], [8.36, 2.27, 10.275], [7.784, 0.582, 7.545], [1.443, 4.853, 6.155], [3.001, 4.612, 5.645], [5.591, 3.036, 14.583], [8.394, 4.509, 5.141], [8.338, 4.94, 8.39], [3.43, 1.327, 7.34], [1.965, 6.646, 8.625], [0.536, 7.417, 8.682], [7.325, 8.89, 11.246], [4.382, 4.26, 7.943], [9.467, 4.348, 9.361], [0.031, 8.687, 7.812], [7.431, 8.528, 7.388], [2.539, 9.652, 9.648], [2.287, 1.076, 11.457], [6.028, 9.186, 12.125], [0.649, 3.451, 6.062], [0.347, 5.81, 5.352], [7.044, 9.529, 9.763], [4.195, 2.248, 6.252], [9.213, 5.822, 5.667], [9.158, 5.789, 7.294], [6.259, 1.765, 13.816], [9.852, 1.128, 5.819], [4.668, 8.387, 14.316], [1.109, 2.058, 11.97], [8.248, 0.815, 5.992], [3.086, 7.684, 8.006], [8.273, 8.459, 5.972], [10.147, 2.132, 8.095], [3.614, 5.582, 11.032], [4.418, 3.311, 9.285], [3.798, 1.894, 8.812], [7.056, 2.965, 10.975], [3.513, 9.457, 12.221], [5.146, 6.126, 10.72], [9.16, 1.024, 21.593], [5.236, 9.86, 22.294], [8.019, 4.71, 15.352], [3.962, 2.718, 23.492], [5.435, 6.181, 21.982], [10.176, 9.132, 14.314], [9.479, 7.782, 21.096], [2.343, 4.455, 19.91], [9.668, 10.13, 16.929], [7.836, 7.71, 15.576], [0.455, 3.546, 15.147], [2.856, 7.743, 23.238], [1.337, 8.273, 16.303], [1.068, 4.394, 21.799], [5.329, 2.648, 21.951], [7.789, 0.981, 23.13], [0.398, 6.39, 21.781], [10.16, 2.037, 19.6], [3.538, 10.008, 19.295], [7.212, 3.044, 16.239], [2.615, 4.397, 23.101], [3.416, 9.698, 23.687], [9.054, 3.931, 21.194], [1.8, 6.348, 20.276], [10.497, 2.592, 22.058], [2.038, 0.776, 19.722], [6.035, 8.129, 22.783], [6.884, 5.968, 23.479], [3.822, 4.301, 21.456], [6.35, 4.366, 21.574], [7.14, 6.921, 20.935], [8.75, 9.502, 23.092], [1.161, 8.338, 22.329], [4.479, 7.924, 19.319], [5.268, 2.546, 19.81], [5.452, 4.33, 18.652], [5.464, 0.687, 18.888], [8.01, 7.602, 22.653], [9.905, 6.191, 16.403], [9.158, 2.651, 23.611], [3.513, 7.871, 17.648], [1.484, 2.727, 23.664], [1.586, 6.152, 23.542], [1.14, 0.735, 22.123], [5.734, 2.56, 17.436], [9.822, 8.305, 16.123], [1.056, 9.184, 11.778], [2.48, 0.178, 15.289], [10.247, 9.831, 21.53], [3.889, 7.771, 21.58], [0.522, 10.024, 19.661], [7.607, 6.321, 16.974], [6.173, 0.038, 23.869], [9.344, 3.774, 19.117], [5.864, 5.127, 16.735], [7.208, 0.234, 18.126], [8.867, 7.627, 18.07], [7.704, 8.223, 19.54], [9.196, 0.559, 18.596], [4.625, 0.163, 17.118], [7.922, 4.294, 22.977], [5.82, 9.339, 20.104], [6.453, 0.92, 21.565], [1.899, 0.99, 17.762], [0.555, 4.576, 18.763], [6.683, 2.733, 23.46], [9.314, 6.027, 22.989], [3.839, 0.922, 21.616], [4.04, 6.009, 23.5], [2.734, 9.754, 16.969], [2.715, 1.117, 23.262], [4.899, 5.994, 19.793], [9.797, 5.017, 15.034], [2.002, 2.581, 20.469], [5.067, 5.548, 14.302], [0.207, 1.119, 15.34], [3.337, 5.851, 12.575], [10.103, 9.887, 12.656], [1.847, 6.054, 17.162], [6.28, 7.649, 18.12], [8.588, 9.869, 20.073], [6.426, 9.607, 15.935], [0.045, 1.201, 12.858], [2.029, 7.843, 13.7], [8.572, 9.642, 11.841], [7.629, 4.746, 18.506], [3.6, 2.371, 16.125], [3.452, 4.258, 18.231], [6.712, 2.101, 12.303]]}, "structure_after_r2SCAN": {"cell_angstrom": [10.5, 10.5, 29.0], "elements": "O O O Si O O O Si Si Si O O O O Si O O O O O O O O O O Si Si O O O Si Si O Si O O Si O O O Si Si Si O Si O O Si O O O O O O O O Si O Si O O Si Si O Si O Si Si O Si O O O Hf O O Hf O O Hf O O O Hf O O Hf Hf Hf O O Hf Hf O O O Hf Hf O O O O O O O Hf O Hf Hf Hf O O O O O O O Hf O O Hf O O Hf O Hf O O O Hf Hf O Hf O O O O O O O O Hf Hf O Ga O Sr Sr O Ga Sr O O Sr O Sr O O Sr O O", "tags": "10011101101011011000001010011010111000100000101001110010001011000011011122122111111212222111221121222212211112121222111122112111111121211222212111111111111111111", "positions_angstrom": [[7.507, 7.228, 11.264], [8.244, 7.063, 5.131], [1.873, 1.411, 6.95], [1.488, 4.206, 14.059], [0.521, 5.502, 13.708], [2.491, 6.284, 10.095], [1.326, 9.439, 7.219], [6.757, 5.919, 10.678], [9.75, 2.761, 9.55], [7.905, 9.722, 8.426], [7.371, 1.337, 14.795], [9.821, 8.393, 6.409], [7.243, 5.817, 9.152], [2.753, 4.541, 14.997], [4.308, 3.884, 6.339], [1.771, 3.156, 12.851], [5.158, 0.364, 13.717], [9.495, 9.501, 8.756], [7.973, 9.884, 5.215], [5.726, 4.216, 5.616], [7.394, 2.097, 5.483], [3.8, 10.243, 7.444], [8.649, 2.217, 17.306], [7.485, 3.846, 7.532], [5.914, 2.962, 9.806], [7.238, 3.66, 5.92], [0.405, 1.994, 6.699], [0.444, 2.605, 10.604], [7.199, 4.514, 11.444], [1.698, 5.361, 7.686], [4.767, 9.371, 13.089], [2.68, 9.256, 8.067], [3.633, 4.002, 10.496], [2.292, 9.922, 11.184], [8.368, 2.251, 10.267], [7.784, 0.582, 7.545], [1.443, 4.853, 6.155], [3.001, 4.612, 5.645], [5.477, 2.916, 14.487], [8.394, 4.509, 5.141], [8.338, 4.94, 8.39], [3.43, 1.327, 7.34], [1.965, 6.646, 8.625], [0.536, 7.417, 8.682], [7.288, 8.856, 11.219], [4.382, 4.26, 7.943], [9.461, 4.342, 9.365], [0.031, 8.687, 7.812], [7.431, 8.528, 7.388], [2.498, 9.653, 9.624], [2.269, 1.006, 11.462], [5.978, 9.064, 12.103], [0.649, 3.451, 6.062], [0.347, 5.81, 5.352], [7.012, 9.503, 9.739], [4.195, 2.248, 6.252], [9.213, 5.822, 5.667], [9.158, 5.789, 7.294], [6.164, 1.664, 13.716], [9.852, 1.128, 5.819], [4.577, 8.31, 14.272], [1.088, 1.991, 11.951], [8.248, 0.815, 5.992], [3.086, 7.684, 8.006], [8.273, 8.459, 5.972], [10.147, 2.132, 8.095], [3.61, 5.556, 11.024], [4.428, 3.304, 9.274], [3.798, 1.894, 8.812], [7.05, 2.935, 10.942], [3.458, 9.324, 12.137], [5.154, 6.1, 10.765], [8.994, 0.75, 21.426], [5.07, 9.587, 22.127], [7.908, 4.538, 15.19], [3.796, 2.444, 23.325], [5.27, 5.908, 21.814], [10.059, 9.008, 14.205], [9.308, 7.518, 20.935], [2.191, 4.176, 19.746], [9.519, 9.908, 16.794], [7.704, 7.496, 15.414], [0.383, 3.418, 15.058], [2.69, 7.47, 23.071], [1.204, 8.063, 16.154], [0.902, 4.12, 21.632], [5.164, 2.374, 21.784], [7.624, 0.708, 22.963], [0.232, 6.117, 21.614], [10.016, 1.785, 19.474], [3.407, 9.752, 19.118], [7.068, 2.921, 16.149], [2.45, 4.123, 22.934], [3.251, 9.425, 23.52], [8.894, 3.671, 21.025], [1.615, 6.073, 20.089], [10.331, 2.319, 21.891], [1.902, 0.5, 19.592], [5.869, 7.856, 22.616], [6.718, 5.695, 23.312], [3.656, 4.028, 21.289], [6.184, 4.093, 21.408], [6.972, 6.656, 20.763], [8.584, 9.229, 22.925], [0.995, 8.065, 22.162], [4.334, 7.665, 19.152], [5.116, 2.283, 19.656], [5.31, 4.076, 18.528], [5.313, 0.438, 18.732], [7.845, 7.329, 22.486], [9.763, 5.997, 16.286], [8.992, 2.378, 23.444], [3.363, 7.634, 17.495], [1.319, 2.453, 23.497], [1.42, 5.879, 23.376], [0.974, 0.462, 21.956], [5.6, 2.307, 17.303], [9.699, 8.105, 15.976], [0.988, 9.13, 11.71], [2.321, -0.033, 15.136], [10.081, 9.558, 21.363], [3.723, 7.498, 21.413], [0.373, 9.768, 19.5], [7.496, 6.122, 16.825], [6.007, -0.235, 23.702], [9.217, 3.505, 18.945], [5.764, 4.851, 16.6], [7.066, -0.014, 18.007], [8.722, 7.427, 17.922], [7.536, 7.983, 19.394], [9.048, 0.315, 18.468], [4.505, -0.075, 16.941], [7.756, 4.021, 22.81], [5.668, 9.08, 19.952], [6.287, 0.646, 21.398], [1.768, 0.764, 17.628], [0.427, 4.272, 18.577], [6.517, 2.46, 23.293], [9.148, 5.754, 22.822], [3.673, 0.648, 21.449], [3.875, 5.736, 23.334], [2.618, 9.543, 16.81], [2.549, 0.844, 23.095], [4.728, 5.732, 19.632], [9.676, 4.852, 14.889], [1.858, 2.309, 20.315], [4.965, 5.447, 14.272], [0.057, 0.995, 15.311], [3.274, 5.81, 12.553], [10.046, 9.839, 12.589], [1.69, 5.849, 17.068], [6.13, 7.395, 17.96], [8.446, 9.605, 19.919], [6.393, 9.479, 15.783], [0.002, 1.146, 12.818], [1.934, 7.751, 13.631], [8.488, 9.679, 11.812], [7.502, 4.463, 18.308], [3.474, 2.188, 15.984], [3.323, 3.989, 18.077], [6.643, 2.035, 12.221]]}, "run_times": ["melt and quench of 2 cells with the learned potential PET-MAD, 64 runs (161 atoms): 2,079 to 7,228 s each on 4 vCPUs (AMD EPYC, Intel Xeon).", "r²SCAN relaxation, 128 runs (161 atoms): 100 to 903 s each on 16 vCPUs (AMD EPYC, Intel Xeon).", "HSE06 single point, 4 runs (161 atoms): 386 to 603 s each on 16 vCPUs (AMD EPYC)."]}